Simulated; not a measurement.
{"formula": "FrGaO2", "space_group": "Ima2", "property": "relaxed structure and formation energy", "method": {"name": "r²SCAN", "program": "dft", "known_error": "On oxides and halides in our tests, it missed measured formation enthalpies by 0.07 eV per atom and volumes by 1% on average."}, "notes": ["The values with spin–orbit coupling rest on a further run, with no atom moved. All the others leave it out.", "The hull is built from a list of measured and predicted phases of these elements, in the same method. Most of those were relaxed by a learned potential and then loosely by DFT, which in a few left the potential's cell as it was.", "A label such as O1 counts that element's sites, in the structure's order.", "The formation energy is relative to bcc Fr (a calculated form, as the solid has never been made), α-Ga and O₂ molecules.", "Nearly all the compounds of Fr from which the hull is built are copies of like elements' compounds, so a missing competing phase is likelier than usual.", "Francium has no stable isotope, so this crystal is radioactive.", "The gap in r²SCAN is typically 20 to 30% too narrow, by our tests."], "values": {"formation_energy_eV_per_atom": -1.913, "energy_above_hull_meV_per_atom": 0, "band_gap_eV": 3.54, "gap_is_direct": true, "least_direct_gap_eV": 3.54, "density_g_per_cm3": 7.26, "volume_Å3_per_atom": 18.56, "magnetic_order": "none", "formation_energy_with_spin_orbit_eV_per_atom": -1.915, "band_gap_with_spin_orbit_eV": 3.54, "least_direct_gap_with_spin_orbit_eV": 3.54, "dimensions_of_bonding": 3, "is_polar": true, "nearest_neighbours_Å": {"Ga–O": 1.84, "Fr–O": 3.13}, "neighbours": {"Fr": "11 O at 3.13 to 3.68 Å, 4 Fr (2 at 3.62 and 2 at 3.66 Å) and 4 Ga (1 at 3.63 and 3 at 3.64 Å) [1 more O at 3.86 Å]", "Ga": "4 O (2 at 1.84 and 2 at 1.85 Å) [GaO₄ tetrahedron]", "O1": "2 Ga at 1.84 Å (165° apart) and 6 Fr (2 at 3.27, 2 at 3.50 and 2 at 3.68 Å)", "O2": "2 Ga at 1.85 Å (157° apart) and 5 Fr (1 at 3.13, 2 at 3.32 and 2 at 3.68 Å)"}, "shortest_distances_of_other_pairs_Å": {"Ga–Ga": 3.62}, "lowest_mixture_of_other_formulas": [{"formula": "Fr3GaO3", "space_group": "C2/m", "share_of_atoms": 0.583, "formation_energy_eV_per_atom": -1.607, "structure_is_by_analogy": true}, {"formula": "Ga2O3", "space_group": "C2/m", "share_of_atoms": 0.417, "formation_energy_eV_per_atom": -2.087, "structure_is_from": "the Materials Project"}], "energy_above_that_mixture_meV_per_atom": -106}, "structure": {"cell": {"a": 5.963, "b": 8.435, "c": 5.906}, "sites": [["Fr", "4b", 0.25, 0.1257, 0], ["Ga", "4b", 0.25, 0.6258, 0.0013], ["O", "4a", 0, 0, 0.5411], ["O", "4b", 0.25, 0.7136, 0.7146]], "relaxed_in": "r²SCAN", "before_relaxation": {"source": "a guess, made by putting other elements into another crystal's structure, with its cell estimated from like compounds, by learned potentials and a fit to DFT's volumes", "space_group": "Pna2_1", "cell": {"a": 6.008, "b": 8.333, "c": 5.985}, "sites": [["Fr", "4a", 0.0195, 0.1214, 0], ["Ga", "4a", 0.0154, 0.6242, 0.0013], ["O", "4a", 0.0017, 0.5428, 0.2925], ["O", "4a", 0.2117, 0.2267, 0.4561]]}}, "notes_on_the_results": {"notes": ["DFT reaches this structure both by itself and after a learned potential has taken the relaxation's first steps. No distortion of lower symmetry was looked for, except any that an order of spins or orbitals brings, so the crystal may be unstable against one.", "The crystal's relaxation began in space group Pna2_1 with 16 atoms in the primitive cell, and ended within 0.03 Å of the higher symmetry of space group Ima2.", "Through its 4 O, Ga shares corners with 4 Ga (Ga–O–Ga 157 to 165°). That count leaves out Fr.", "Another structure of this formula, one built by analogy with a form of CsGaO₂, in space group Pbca, lies 1 meV per atom below the crystal, which counts as a tie, and has nearly the same volume.", "No moments survive from a start with parallel spins.", "The band gap is direct, at Γ."]}, "run_times": {"relaxation_and_ground_state": ["The learned potential PET-MAD, first guess at the structure, which DFT may not use (16 atoms): 24 s on 4 vCPUs (AMD EPYC).", "r²SCAN single point, 5 runs: from 16 s (8 atoms, 48 k-points) to 2.2 min (16 atoms, 36 k-points, spin-polarised) on 4 vCPUs (Intel Xeon), summing to 6.2 min.", "r²SCAN relaxation, 6 runs: from 27 s (8 atoms, 4×4×4 k-mesh, 2 steps) to 7.7 min (16 atoms, 36 k-points, 13 steps) on 4 vCPUs (Intel Xeon), summing to 21 min.", "r²SCAN relaxation (16 atoms, 150 k-points, 2 steps): 37 s on 16 vCPUs (Intel Xeon).", "r²SCAN single point with band energies, 2 runs (8 atoms, 4×4×4 k-mesh): 15 s (bands at 15 k-points) and 49 s (bands at 92 k-points) on 4 vCPUs (Intel Xeon).", "r²SCAN+SOC single point with band energies (8 atoms, 48 k-points, bands at 12 k-points): 1.8 min on 4 vCPUs (Intel Xeon).", "Together these used 2.2 vCPU-hours."]}}